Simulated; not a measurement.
{"formula": "Zr9Co7In14", "space_group": "Fm-3m", "property": "phonon spectrum", "method": {"name": "harmonic phonons by finite displacements in r²SCAN", "program": "The DFT code for the forces and phonopy 4.13 for the interpolation, with our own scripts for the force constants and sums", "known_error": "In our tests on crystals that r²SCAN makes magnetic metals, the highest optical frequency at Γ, without any longitudinal shift, was typically 4% from the measured one and at worst 19% (12 crystals), but it gave a stable ferromagnet (hcp Co) a large imaginary mode in two programs."}, "notes": ["The force constants are from frozen waves at 3 distinct wavevectors, on a superlattice that is at least 18 Å across.", "The electrons are smeared by 0.15 eV, which weakens any anomaly that comes from the Fermi surface.", "The sums over the modes are given whether or not the crystal survives to each temperature, and leave out anharmonicity, thermal expansion, the electrons' part and the spins' part.", "The k-points can move a metal's low modes far: in our tests a denser mesh raised one by half in one metal, and made a large imaginary one real in another.", "An instability that the Fermi surface causes between the calculated wavevectors could be missed, as could a weak one to a uniform strain.", "The Debye temperature is that of a Debye spectrum with the same mean frequency, and can lie far from the usual one, which rests on the sound waves.", "The dispersion's lines are in the reciprocal axes of the conventional cell, and run from Γ up to the wave that doubles the primitive cell. A point with * is interpolated, which is least sure for the lowest branches, and can make a real mode imaginary.", "The remaining notes are on the crystal's structure and ground state.", "r²SCAN puts the magnetic metals Cr, Fe and Co too low in energy beside many of their compounds, so one that has been made can seem unstable, most of all where that element is among its competing phases.", "r²SCAN can give a metal moments that are too large, or that the real one lacks, and can choose the wrong order."], "values": {"has_imaginary_modes": false, "highest_frequency_cm-1": 239, "optical_frequencies_at_gamma_cm-1": [52, 52, 52, 68, 68, 72, 72, 72, 78, 78, 78, 83, 83, 83, 85, 85, 85, 94, 94, 94, 106, 106, 107, 107, 107, 115, 115, 115, 120, 120, 120, 120, 126, 126, 129, 129, 129, 132, 132, 132, 132, 138, 138, 138, 138, 138, 143, 143, 143, 150, 151, 158, 158, 158, 177, 177, 177, 183, 183, 183, 187, 187, 189, 189, 189, 192, 192, 192, 194, 200, 200, 200, 209, 209, 209, 209, 209, 210, 210, 210, 215, 215, 215, 222, 222, 222, 234], "frequencies_at_zone_boundary_cm-1": {"L": [46, 46, 48, 48, 53, 64, 64, 71, 71, 71, 75, 75, 76, 79, 79, 82, 83, 83, 87, 92, 92, 98, 98, 106, 106, 108, 108, 109, 110, 113, 115, 117, 117, 120, 120, 120, 123, 123, 124, 128, 128, 128, 129, 129, 132, 137, 137, 142, 142, 146, 149, 149, 150, 154, 160, 160, 166, 168, 172, 172, 177, 177, 184, 184, 184, 187, 187, 189, 193, 193, 193, 196, 196, 196, 200, 202, 202, 208, 208, 210, 210, 218, 218, 220, 220, 220, 222, 228, 228, 237], "X": [48, 48, 56, 58, 58, 58, 66, 66, 68, 70, 70, 74, 74, 75, 80, 83, 83, 83, 91, 100, 102, 102, 103, 103, 104, 105, 106, 106, 110, 110, 110, 114, 114, 118, 120, 127, 128, 129, 129, 130, 130, 130, 130, 130, 132, 134, 136, 139, 139, 141, 146, 154, 154, 155, 160, 160, 165, 168, 168, 168, 172, 184, 184, 187, 187, 187, 188, 188, 188, 188, 189, 193, 193, 196, 201, 203, 203, 208, 209, 210, 213, 214, 217, 217, 224, 224, 224, 224, 234, 239]}, "dispersion_cm-1": {"(ζ, 0, 0)": {"ζ = 0": [0, 0, 0, 52, 52, 52, 69, 69, 72, 72, 72, 78, 78, 78, 83, 83, 83, 85, 85, 85, 94, 94, 94, 106, 106, 107, 107, 107, 115, 115, 115, 120, 120, 120, 120, 126, 126, 129, 129, 129, 132, 132, 132, 132, 138, 138, 139, 139, 139, 143, 143, 143, 150, 151, 158, 158, 158, 177, 177, 177, 183, 183, 183, 187, 187, 189, 189, 189, 192, 192, 192, 194, 200, 200, 200, 209, 209, 209, 209, 209, 210, 210, 210, 215, 215, 215, 222, 222, 222, 234], "ζ = 1/2*": [30, 30, 53, 55, 55, 56, 64, 68, 71, 71, 76, 76, 77, 78, 78, 79, 83, 85, 85, 89, 94, 95, 95, 104, 107, 107, 108, 113, 113, 116, 117, 118, 118, 119, 120, 120, 126, 126, 127, 129, 129, 129, 129, 131, 136, 137, 139, 140, 140, 143, 146, 148, 148, 158, 158, 158, 166, 168, 174, 174, 174, 183, 183, 183, 188, 188, 190, 190, 192, 192, 192, 194, 194, 197, 198, 205, 205, 207, 209, 210, 212, 216, 216, 216, 218, 218, 224, 224, 228, 236], "ζ = 1": [48, 48, 56, 58, 58, 58, 66, 66, 68, 70, 70, 74, 74, 75, 80, 83, 83, 83, 91, 100, 102, 102, 103, 103, 104, 105, 106, 106, 110, 110, 110, 114, 114, 118, 120, 127, 128, 129, 129, 130, 130, 130, 130, 130, 132, 134, 136, 139, 139, 141, 146, 154, 154, 155, 160, 160, 165, 168, 168, 168, 172, 184, 184, 187, 187, 187, 188, 188, 188, 188, 189, 193, 193, 196, 201, 203, 203, 208, 209, 210, 213, 214, 217, 217, 224, 224, 224, 224, 234, 239]}, "(ζ, ζ, 0)": {"ζ = 0": [0, 0, 0, 52, 52, 52, 69, 69, 72, 72, 72, 78, 78, 78, 83, 83, 83, 85, 85, 85, 94, 94, 94, 106, 106, 107, 107, 107, 115, 115, 115, 120, 120, 120, 120, 126, 126, 129, 129, 129, 132, 132, 132, 132, 138, 138, 139, 139, 139, 143, 143, 143, 150, 151, 158, 158, 158, 177, 177, 177, 183, 183, 183, 187, 187, 189, 189, 189, 192, 192, 192, 194, 200, 200, 200, 209, 209, 209, 209, 209, 210, 210, 210, 215, 215, 215, 222, 222, 222, 234], "ζ = 1/2*": [41, 42, 53, 54, 54, 64, 65, 65, 69, 71, 71, 73, 77, 79, 83, 83, 84, 86, 86, 89, 92, 98, 99, 104, 107, 107, 108, 110, 112, 113, 115, 117, 118, 119, 120, 121, 121, 127, 128, 128, 128, 128, 131, 132, 132, 134, 136, 138, 142, 143, 148, 150, 154, 156, 157, 162, 166, 166, 168, 174, 178, 182, 185, 185, 185, 187, 187, 188, 191, 191, 192, 193, 194, 198, 201, 202, 203, 205, 208, 212, 213, 216, 218, 219, 220, 221, 224, 227, 229, 237], "ζ = 1": [48, 48, 56, 58, 58, 58, 66, 66, 68, 70, 70, 74, 74, 75, 80, 83, 83, 83, 91, 100, 102, 102, 103, 103, 104, 105, 106, 106, 110, 110, 110, 114, 114, 118, 120, 127, 128, 129, 129, 130, 130, 130, 130, 130, 132, 134, 136, 139, 139, 141, 146, 154, 154, 155, 160, 160, 165, 168, 168, 168, 172, 184, 184, 187, 187, 187, 188, 188, 188, 188, 189, 193, 193, 196, 201, 203, 203, 208, 209, 210, 213, 214, 217, 217, 224, 224, 224, 224, 234, 239]}, "(ζ, ζ, ζ)": {"ζ = 0": [0, 0, 0, 52, 52, 52, 69, 69, 72, 72, 72, 78, 78, 78, 83, 83, 83, 85, 85, 85, 94, 94, 94, 106, 106, 107, 107, 107, 115, 115, 115, 120, 120, 120, 120, 126, 126, 129, 129, 129, 132, 132, 132, 132, 138, 138, 139, 139, 139, 143, 143, 143, 150, 151, 158, 158, 158, 177, 177, 177, 183, 183, 183, 187, 187, 189, 189, 189, 192, 192, 192, 194, 200, 200, 200, 209, 209, 209, 209, 209, 210, 210, 210, 215, 215, 215, 222, 222, 222, 234], "ζ = 1/4*": [27, 27, 48, 53, 54, 54, 66, 66, 71, 71, 76, 76, 77, 78, 82, 82, 82, 85, 85, 88, 92, 95, 95, 105, 105, 109, 109, 109, 112, 117, 117, 118, 121, 121, 121, 122, 124, 124, 128, 128, 128, 129, 129, 132, 133, 138, 138, 142, 142, 143, 146, 146, 148, 156, 159, 159, 161, 171, 176, 176, 179, 179, 183, 184, 184, 190, 190, 190, 191, 192, 192, 195, 195, 196, 200, 204, 204, 208, 208, 210, 211, 216, 216, 216, 218, 218, 222, 226, 226, 235], "ζ = 1/2": [46, 46, 48, 48, 53, 64, 64, 71, 71, 71, 75, 75, 76, 79, 79, 82, 83, 83, 87, 92, 92, 98, 98, 106, 106, 108, 108, 109, 110, 113, 115, 117, 117, 120, 120, 120, 123, 123, 124, 128, 128, 128, 129, 129, 132, 137, 137, 142, 142, 146, 149, 149, 150, 154, 160, 160, 166, 168, 172, 172, 177, 177, 184, 184, 184, 187, 187, 189, 193, 193, 193, 196, 196, 196, 200, 202, 202, 208, 208, 210, 210, 218, 218, 220, 220, 220, 222, 228, 228, 237]}}, "density_of_states": {"bin_width_cm-1": 20, "percent_of_modes": [0, 1, 5, 10, 9, 14, 15, 8, 6, 15, 11, 6]}, "mean_frequency_cm-1": 141, "mean_frequency_by_element_cm-1": {"Zr": 156, "Co": 181, "In": 112}, "debye_temperature_of_the_mean_frequency_K": 270, "widest_gap_cm-1": 0, "zero_point_energy_meV_per_atom": 26.2, "vibrational_free_energy_meV_per_atom": {"50 K": 26, "100 K": 21, "200 K": -1, "298 K": -35, "600 K": -180, "1000 K": -434}, "vibrational_entropy_J_per_K_mol_atoms": {"50 K": 4.3, "100 K": 13.6, "200 K": 27.9, "298 K": 37.2, "600 K": 54.2, "1000 K": 66.9}, "isochoric_heat_capacity_J_per_K_mol_atoms": {"50 K": 8.8, "100 K": 17.7, "200 K": 22.7, "298 K": 23.9, "600 K": 24.7, "1000 K": 24.8}, "isochoric_specific_heat_at_298_K_J_per_g_K": 0.252, "mean_on_site_force_constant_N_per_m": {"Zr": 143, "Co": 119, "In": 96}, "rms_displacement_along_one_axis_at_298_K_Å": {"Zr": 0.077, "Co": 0.077, "In": 0.092}, "rms_displacement_along_one_axis_at_0_K_Å": {"Zr": 0.037, "Co": 0.042, "In": 0.039}}, "structure": {"cell": {"a": 13.278}, "sites": [["Zr", "4a", 0, 0, 0], ["Zr", "32f", 0.3789, 0.3789, 0.3789], ["Co", "4b", 0.5, 0.5, 0.5], ["Co", "24e", 0.2776, 0, 0], ["In", "8c", 0.25, 0.25, 0.25], ["In", "48h", 0, 0.1707, 0.1707]], "relaxed_in": "r²SCAN", "starting_structure": "a calculated one from the Materials Project"}, "ground_state": {"method": "r²SCAN", "program": "dft", "energy_above_hull_meV_per_atom": 17, "magnetic_order": "ferromagnetic"}, "notes_on_the_results": {"notes": ["The zone's boundary is listed only where a wave doubles the cell. The softest mode there has 63% of its kinetic energy on In, 24% on Zr and 13% on Co, and moves the atoms mostly across the wavevector.", "The spectrum has no gap wider than 6 cm⁻¹.", "The forces are those of its calculated ferromagnetic order at 0 K."]}, "run_times": {"this_property": ["r²SCAN single point, 9 runs (30 atoms, 6×6×6 k-mesh, spin-polarised): 72 s to 19 min each on 16 vCPUs, summing to 1.9 h.", "r²SCAN single point, 20 runs (60 atoms, 108 k-points, spin-polarised): 9.8 to 37 min each on 32 vCPUs, summing to 5.3 h.", "phonopy, phonon spectrum and thermal properties from given force constants (30 atoms): 2 s on 4 vCPUs (AMD EPYC).", "phonopy, phonon density of states from given force constants (30 atoms): 2 s on 4 vCPUs (Intel Xeon).", "phonopy, phonon dispersion from given force constants (30 atoms): 2 s on 4 vCPUs (Intel Xeon).", "Together these used 199 vCPU-hours."]}}